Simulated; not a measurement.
{"formula": "CuN3", "space_group": "I4_1/amd", "property": "relaxed structure and ground state", "method": {"name": "optB86b-vdW", "program": "VASP 6.6.1", "in_general": "The crystal is relaxed with density functional theory in VASP, a plane-wave PAW code, using optB86b-vdW, a nonlocal van der Waals functional, with spin. DFT starts from a learned potential's guess (PET-MAD or PET-OMat) where that lies near the starting structure, and from the starting structure too where the guess goes far. A few collinear magnetic orders are tried wherever a moment survives, and the relaxation keeps the starting symmetry unless such an order lowers it. All this is at 0 K, for perfectly ordered crystals, without zero-point energy, spin–orbit coupling or a Hubbard U. VASP gives the energies, forces and stresses, and our own optimiser moves the atoms and the cell, with the stress corrected for the finite cutoff."}, "values": {"volume_Å3_per_atom": 12.23, "density_g_per_cm3": 3.58, "formation_energy_eV_per_atom": 0.527, "band_gap_eV": 1.07, "least_direct_gap_eV": 1.07, "magnetic_order": "none"}, "structure": {"origin_choice": 2, "cell": {"a": 8.217, "c": 5.795}, "sites": [["Cu", "8c", 0, 0, 0], ["N", "8d", 0, 0, 0.5], ["N", "16h", 0, 0.0624, 0.6847]], "relaxed_in": "optB86b-vdW", "starting_structure": "a measured one from the Crystallography Open Database", "before_relaxation": {"space_group": "I4_1/a", "origin_choice": 2, "cell": {"a": 8.653, "c": 5.594}, "sites": [["Cu", "8c", 0, 0, 0], ["N", "8d", 0, 0, 0.5], ["N", "16f", 0.077, 0.077, 0.375]]}}, "measured": ["The calculation began from the structure of COD 2310148 (Wilsdorf, Acta Crystallographica, 1948, doi:10.1107/S0365110X48000314)."], "notes_on_the_results": {"notes": ["Relaxed CuN₃: space group I4_1/amd, 16 atoms in the primitive cell, 12.23 Å³ per atom, 3.58 g/cm³", "The crystal began in space group I4_1/a with 16 atoms in the primitive cell, and ended within 0.03 Å of this higher symmetry.", "Neighbours: Cu has 6 N (2 at 1.90 and 4 at 2.60 Å, the nearest two 180° apart) [2 more N at 2.90 Å]. N1 has 2 N at 1.19 Å (180° apart). N2 has 1 N at 1.19 Å and 3 Cu (1 at 1.90 and 2 at 2.60 Å). The shortest Cu–Cu distance is 3.25 Å.", "The strongest bonds, judged by their lengths, form chains, and the shortest contact between those is Cu–N at 2.60 Å.", "DFT ends in this structure both from the starting structure and from a learned potential's guess.", "Formation energy: 0.527 eV per atom, from fcc Cu (space group Fm-3m) and N₂ molecules.", "Magnetism: no moments survive from a start with parallel spins.", "Band gap (optB86b-vdW): 1.07 eV, direct, at Γ."]}, "run_times": {"this_calculation": ["The learned potential PET-MAD, first guess at the structure, which DFT may not use (16 atoms): 13 s on 4 vCPUs (Intel Xeon).", "VASP, optB86b-vdW single point, 2 runs (16 atoms, 32 k-points, spin-polarised, light settings): 54 to 56 s each on 32 vCPUs.", "The learned potential PET-OMat, finite-difference Hessian to precondition DFT's relaxation, 3 runs (16 atoms): 9 to 10 s each on 4 vCPUs (AMD EPYC), summing to 28 s.", "VASP, optB86b-vdW relaxation, 3 runs (16 atoms): from 2.4 min (96 k-points, 4 steps) to 6.1 min (3×3×3 k-mesh, 20 steps) on 32 vCPUs (AMD EPYC), summing to 12 min.", "VASP, optB86b-vdW single point with band energies (16 atoms, 45 k-points, bands at 45 k-points): 60 s on 32 vCPUs (Intel Xeon).", "Together these used 8.2 vCPU-hours."]}}